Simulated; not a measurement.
{"formula": "LiHF2", "space_group": "R-3m", "property": "surface energy and band edges", "of": {"face": "(0 1 -1 2)", "termination": "F, with LiH at 0.41 Å beneath it as cut"}, "method": {"name": "r²SCAN on a slab, with HSE06 for the band edges that are marked so", "program": "dft", "known_error": "In our tests on ten faces, ionisation energies were on average 0.4 eV off in HSE06 and 0.8 in r²SCAN, and up to 1.1 and 1.7 too low (MgO), and seven faces' affinities 0.3 and 0.4 eV off on average, and up to 0.9 and 1.2; the surface energy is untested."}, "notes": ["The band edges are the crystal's own, and leave out the face's states in the gap.", "The cut breaks 14.4 Li–F (2.01 Å) bonds per nm², for the two new faces together.", "The slab is bare and stoichiometric. A learned potential (PET-OMat) chose its cut and starting positions, from which r²SCAN relaxed it, with its middle held. A reconstruction may have been missed.", "The remaining notes are on the crystal's structure and ground state.", "The gap of a halide in r²SCAN is typically 25 to 35% too narrow, by our tests."], "caution": "Some of these results are doubtful; see the notes after them.", "structure": {"cell": {"a": 2.959, "c": 13.106}, "sites": [["Li", "3a", 0, 0, 0], ["H", "3b", 0, 0, 0.5], ["F", "6c", 0, 0, 0.4134]], "relaxed_in": "r²SCAN", "starting_structure": "a calculated one from the Materials Project", "slab": {"atoms": 40, "thickness_A": 23.9, "surface_cell": {"a": 2.96, "b": 4.69, "gamma": 90.0}}}, "values": {"surface_energy_J_per_m2": 0.25, "ionisation_energy_eV": 9.36, "electron_affinity_eV": 0.2, "ionisation_energy_hse06_eV": 10.52, "electron_affinity_hse06_eV": -0.17, "filled_surface_states_above_valence_top_eV": 0.13, "tensile_surface_stress_averaged_over_directions_N_per_m": 0.1, "outer_atoms_move_out_from_slab_middle_A": {"F": -0.07}}, "ground_state": {"method": "r²SCAN", "program": "dft", "energy_above_hull_meV_per_atom": 0, "magnetic_order": "none"}, "notes_on_the_results": {"notes": ["The gap is wider than any in our tests, so the band edges may be off by more than in those."]}, "run_times": {"this_property": ["The learned potential PET-OMat, first guess at the structure, which DFT may not use (4 atoms): 13 s on 4 vCPUs (AMD EPYC).", "The learned potential PET-OMat, screening and relaxations of candidate slabs, 3 runs (at most 128 atoms): from 22 s (1 face) to 3.7 min (12 faces) on 16 vCPUs (Intel Xeon), summing to 4.7 min.", "r²SCAN relaxation in a fixed cell, 6 runs (cell with vacuum): from 10 s (28 atoms, 16 k-points, 4 steps) to 11 s (28 atoms, 18 k-points, 8 steps) on 16 vCPUs (AMD EPYC), summing to 63 s.", "r²SCAN single point, 9 runs: from 5 s (4 atoms, 336 k-points) to 14 s (28 atoms, 28 k-points, cell with vacuum) on 4 vCPUs (AMD EPYC), summing to 81 s.", "r²SCAN single point, 3 runs (cell with vacuum): from 9 s (44 atoms, 20 k-points) to 10 s (40 atoms, 35 k-points) on 16 vCPUs (AMD EPYC), summing to 28 s.", "r²SCAN single point with band energies, 3 runs (cell with vacuum): from 15 s (40 atoms, 35 k-points, bands at 43 k-points) to 16 s (40 atoms, 28 k-points, bands at 43 k-points) on 16 vCPUs (AMD EPYC), summing to 47 s.", "r²SCAN single point with band energies (4 atoms, 196 k-points, bands at 1 k-point): 3 s on 4 vCPUs (AMD EPYC).", "HSE06 single point with band energies (4 atoms, 196 k-points, bands at 1 k-point): 4 s on 16 vCPUs (AMD EPYC).", "HSE06 single point, 3 runs (28 atoms, cell with vacuum): from 13 s (9 k-points) to 18 s (15 k-points) on 16 vCPUs (AMD EPYC), summing to 45 s.", "Together these used 2.2 vCPU-hours.", "These runs were for 3 cuts of its faces together."]}}